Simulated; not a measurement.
{"material": "P6₃/mmc BaAgP(0001) on Pnma GeSe(100)", "family": "junctions of semiconductors and insulators", "design": {"substrate": "GeSe", "film": "BaAgP", "fit": 1}, "method": "One abrupt interface between two stoichiometric slabs in vacuum, at 0 K, with the film strained to the substrate. The bulk runs that line the slabs up are on that build too, but HSE06's edges are from an earlier one, and keep the places that they have there against the middle of r²SCAN+rVV10's gap. Indices are on the axes of each space group's standard setting. Each crystal was relaxed beforehand in r²SCAN+rVV10 in VASP. The learned potential PET-MAD ranked its faces and endings, and with D3 chose the arrangement, and but for magnetic metals and some other magnets set the film's thinning and inner displacements and each slab's far face, which DFT holds as they are. On earlier builds of our DFT code (PAW, 480 eV, dipole correction), r²SCAN+rVV10 first relaxed up to 6 Å on each side of the interface, and the same atoms of each slab alone, for up to three pairs of endings. The values are those of the pair with the highest work of separation less the cost of its two cuts, which is the potential's less what the bare slabs gain in DFT. Band edges are those of the unstrained bulk crystals in HSE06, plus any spin–orbit shift, lined up by the atoms' potentials in each slab's middle, and followed to the interface along any field there. The spin–orbit shifts of GeSe and BaAgP are from r²SCAN in VASP.", "check_against_measurements": {"summary": "The valence offsets were compared with published measurements on 103 pairs, whatever face was measured, and the conduction offsets on 40, many of them derived from measured gaps. They were 0.91 and 0.93 eV off (root mean square). Half of the valence offsets were within 0.38 eV, but 19 missed by over 1 eV, and the worst by 3.9 eV. Sorted afterwards, those with a face that is said to be made neutral by a partly filled plane, or with a warning of a field, did no better than predicting no change, and those with a gap of over 6 eV were about 1.2 eV off. The work and the dipole are unchecked. About a fifth of the library was added after this comparison: most of its magnets, ordered alloys and semimetals, every crystal of over 24 atoms, and those with Pr, Nd or a noble gas.", "properties": {"valence offset": {"bar": "missed, with a mean error in a change of 0.92 eV, against a bar of 0.35 and 1.76 for predicting no change", "least_change_taken_as_resolved": "0.95 eV"}, "conduction offset": {"bar": "missed, with a mean error in a change of 0.70 eV, against a bar of 0.35 and 1.42 for predicting no change", "least_change_taken_as_resolved": "0.95 eV"}}}, "warnings": ["Nothing tests how far the two crystals would react in time, or whether this interface could be grown. Other faces, endings or oxygen contents can give very different values."], "caution": "Some of these results are doubtful; see the notes after them.", "substrate": {"formula": "GeSe", "space_group": "Pnma", "lattice_lengths_A": [10.904, 3.785, 4.571], "face": "(100)", "cells_in_the_ending": 1, "outer_planes_before_relaxing": "GeSe, GeSe at 2.6 Å", "on_the_relaxed_bare_face": "each element's outermost atom lies at a depth of 0.0 Å for Ge and 0.2 Å for Se", "hse06_gap_eV": 1.33, "r2scan_rvv10_gap_without_spin_orbit_coupling_eV": 1.04, "spin_orbit_coupling_included": true, "bare_ionisation_energy_eV": 4.96, "bare_electron_affinity_eV": 3.63}, "film": {"formula": "BaAgP", "space_group": "P6_3/mmc", "lattice_lengths_A": [4.484, 4.484, 8.865], "face": "(0001)", "cells_in_the_ending": 2, "outer_planes_before_relaxing": "Ba, Ag₂P₂ at 2.2 Å", "on_the_relaxed_bare_face": "each element's outermost atom lies at a depth of 0.0 Å for Ba, 1.6 Å for P and 1.7 Å for Ag", "note": "The lattice lengths are the unstrained crystal's, and the bare levels the strained film's.", "hse06_gap_eV": 0.73, "r2scan_rvv10_gap_without_spin_orbit_coupling_eV": 0.39, "spin_orbit_coupling_included": true, "bare_ionisation_energy_eV": null, "bare_electron_affinity_eV": null}, "fit": "2 cells of BaAgP(0001) on 2 of GeSe(100), with [11-20] along [001], in 34.6 Å² and 70 atoms; the film is strained by +1.9% and −2.5% in the plane and +0.4% along its normal", "values": {"valence_offset_eV": 1.18, "conduction_offset_eV": 0.58, "work_of_separation_J_per_m2": 0.63, "shortest_distance_across_A": 3.46, "interface_dipole_eV": null, "alignment": "staggered (type II), with the lower conduction edge in GeSe and the higher valence edge in BaAgP"}, "standard_errors": {"valence_offset_eV": 0.2, "conduction_offset_eV": 0.2, "interface_dipole_eV": null}, "definitions": {"valence_offset_eV": "The film's valence edge less the substrate's.", "conduction_offset_eV": "The film's conduction edge less the substrate's.", "work_of_separation_J_per_m2": "The energy to part the interface into two relaxed slabs, with the film still strained.", "shortest_distance_across_A": "The shortest distance between an atom of the substrate and one of the film.", "interface_dipole_eV": "How far joining raises the film's levels against the substrate's, from where a common vacuum level puts them.", "standard_errors": "Rough allowances for tied endings, a field in a slab, charge in r²SCAN's bands or a semimetal's gap on the k-mesh. They aren't statistical, and leave out the method's own error."}, "search": ["the learned potential PET-MAD, with D3's dispersion, relaxed 32 placings, and has a work of separation of 0.79 J/m² for this one", "GeSe ends, before relaxing and in one cell of its face, in GeSe, GeSe at 2.6 Å", "BaAgP(0001) is made neutral by a partly filled outer plane, and ends, before relaxing and in 2 cells of its face, in Ba, Ag₂P₂ at 2.2 Å"], "other_endings": [], "bonding": "shortest distance across 3.46 Å (Ba–Ge, the film's atom first); contacts within 1.17 times their covalent radii and 0.7 Å of both atoms' shortest: Ba–Ge 5.8 per nm² at 3.46–3.63 Å, Ba–Se 5.8 per nm² at 3.47 Å", "structure": {"cell_A": [[0.0, 4.571, 0.0], [-7.571, 0.0, 0.0], [0.0, 0.0, 64.0]], "symbols": "Ge Se Se Ge Ge Se Se Ge Ge Se Se Ge Ge Se Se Ge Ge Se Se Ge Ge Se Se Ge Ge Se Se Ge Ge Se Se Ge Ge Se Se Ge Ge Se Se Ge Ba Ag P Ag P Ba Ba Ag P Ag P Ba Ba Ag P Ag P Ba Ba Ag P Ag P Ba Ba Ag P Ag P Ba", "substrate_atoms": 40, "positions_from_the_learned_potential_A": [[-0.95, 2.82, 7.57], [-2.84, 4.54, 7.78], [-0.95, 2.26, 10.04], [-2.84, 0.55, 10.26], [-0.95, 4.04, 13.09], [-2.84, 2.34, 13.35], [-0.95, 0.05, 15.58], [-2.84, 1.75, 15.85], [-0.95, 2.82, 18.54], [-2.84, 4.52, 18.81], [-0.95, 2.23, 21.04], [-2.84, 0.53, 21.3], [-0.95, 4.04, 23.99], [-2.84, 2.34, 24.26], [-0.95, 0.05, 26.49], [-2.84, 1.75, 26.76], [-0.92, 2.76, 29.47], [-2.84, 4.46, 29.72], [-0.94, 2.11, 32.04], [-2.85, 0.43, 32.11], [-4.74, 2.82, 7.57], [-6.63, 4.54, 7.78], [-4.73, 2.26, 10.04], [-6.63, 0.55, 10.26], [-4.73, 4.04, 13.09], [-6.62, 2.34, 13.35], [-4.73, 0.05, 15.58], [-6.62, 1.75, 15.85], [-4.73, 2.82, 18.54], [-6.62, 4.52, 18.81], [-4.73, 2.23, 21.04], [-6.62, 0.53, 21.3], [-4.73, 4.04, 23.99], [-6.62, 2.34, 24.26], [-4.73, 0.05, 26.49], [-6.62, 1.75, 26.76], [-4.76, 2.77, 29.45], [-6.63, 4.47, 29.81], [-4.75, 2.1, 32.02], [-6.63, 0.36, 32.31], [-6.65, 0.51, 56.43], [-5.38, 2.8, 54.51], [-0.45, 2.8, 54.75], [-1.84, 0.51, 54.77], [-4.28, 0.52, 54.34], [-6.81, 0.51, 52.34], [-2.93, 2.8, 52.37], [-0.45, 2.8, 50.13], [-5.49, 2.8, 50.13], [-4.24, 0.52, 50.13], [-1.7, 0.52, 50.13], [-6.76, 0.52, 47.91], [-2.98, 2.8, 47.91], [-5.5, 2.8, 45.68], [-0.46, 2.8, 45.68], [-1.71, 0.52, 45.68], [-4.25, 0.52, 45.68], [-6.76, 0.52, 43.46], [-2.98, 2.8, 43.46], [-0.45, 2.8, 41.23], [-5.49, 2.8, 41.23], [-4.24, 0.52, 41.23], [-1.7, 0.52, 41.23], [-6.71, 0.52, 38.93], [-3.03, 2.8, 38.96], [-5.6, 2.79, 36.62], [-0.48, 2.81, 37.03], [-1.6, 0.53, 36.8], [-4.21, 0.52, 36.71], [-2.88, 2.82, 34.79]], "relaxed_positions_A": [[-0.95, 2.82, 7.57], [-2.84, 4.54, 7.78], [-0.95, 2.26, 10.04], [-2.84, 0.55, 10.26], [-0.95, 4.04, 13.09], [-2.84, 2.34, 13.35], [-0.95, 0.05, 15.58], [-2.84, 1.75, 15.85], [-0.95, 2.82, 18.54], [-2.84, 4.52, 18.81], [-0.95, 2.23, 21.04], [-2.84, 0.53, 21.3], [-0.95, 4.04, 23.99], [-2.84, 2.34, 24.26], [-0.95, 0.05, 26.49], [-2.84, 1.75, 26.76], [-0.92, 2.77, 29.46], [-2.85, 4.46, 29.7], [-0.95, 2.13, 32.01], [-2.85, 0.43, 32.12], [-4.74, 2.82, 7.57], [-6.63, 4.54, 7.78], [-4.73, 2.26, 10.04], [-6.63, 0.55, 10.26], [-4.73, 4.04, 13.09], [-6.62, 2.34, 13.35], [-4.73, 0.05, 15.58], [-6.62, 1.75, 15.85], [-4.73, 2.82, 18.54], [-6.62, 4.52, 18.81], [-4.73, 2.23, 21.04], [-6.62, 0.53, 21.3], [-4.73, 4.04, 23.99], [-6.62, 2.34, 24.26], [-4.73, 0.05, 26.49], [-6.62, 1.75, 26.76], [-4.77, 2.76, 29.47], [-6.63, 4.48, 29.82], [-4.75, 2.13, 32.01], [-6.63, 0.4, 32.34], [-6.64, 0.53, 56.44], [-5.38, 2.82, 54.52], [-0.44, 2.81, 54.77], [-1.83, 0.52, 54.78], [-4.27, 0.53, 54.36], [-6.8, 0.53, 52.36], [-2.92, 2.82, 52.38], [-0.44, 2.82, 50.15], [-5.48, 2.82, 50.15], [-4.23, 0.53, 50.15], [-1.69, 0.53, 50.15], [-6.75, 0.53, 47.92], [-2.97, 2.82, 47.92], [-5.49, 2.82, 45.7], [-0.45, 2.82, 45.7], [-1.71, 0.53, 45.7], [-4.24, 0.53, 45.7], [-6.75, 0.53, 43.47], [-2.97, 2.82, 43.47], [-0.44, 2.82, 41.25], [-5.48, 2.82, 41.25], [-4.23, 0.53, 41.25], [-1.69, 0.53, 41.25], [-6.7, 0.53, 38.97], [-3.02, 2.82, 39.0], [-5.6, 2.81, 36.59], [-0.48, 2.82, 37.01], [-1.59, 0.54, 36.81], [-4.23, 0.54, 36.66], [-2.85, 2.84, 34.82]], "largest_force_eV_per_A": 0.017}, "notes_on_the_results": {"warnings": ["Alone, the slab of BaAgP has states deep in its gap, as a face that isn't fully reconstructed does. Its bare levels, the dipole and the work may therefore be far from a real surface's, and so may the line-up where the crystals hardly bond.", "In r²SCAN's narrower gaps the two crystals' bands overlap, so charge that passes between them may make the offsets too small.", "The calculated cell of GeSe differs in shape from its measured one by over 5%, so the fit and the strains may not be the real crystal's."], "why_null": "Values of bare_ionisation_energy_eV, bare_electron_affinity_eV and interface_dipole_eV that aren't known to be sound are left out."}, "run_times": ["structure search with the learned potential PET-MAD and D3 (70 atoms): 79 s on 16 vCPUs (AMD EPYC).", "r²SCAN+rVV10 potentials and edges of a bulk crystal in our DFT code, 2 runs (6 to 8 atoms): 7 to 8 s each on 16 vCPUs (AMD EPYC).", "HSE06 band edges of a bulk crystal in our DFT code, 2 runs (6 to 8 atoms): 8 to 10 s each on 16 vCPUs (AMD EPYC).", "r²SCAN+rVV10 relaxation of a slab in our DFT code, 2 runs (40 to 70 atoms): 77 to 308 s each on 16 vCPUs (Intel Xeon).", "r²SCAN+rVV10 single point of a slab in our DFT code, 2 runs (30 to 70 atoms): 109 to 638 s each on 16 vCPUs (AMD EPYC, Intel Xeon).", "r²SCAN+rVV10 single point of a slab in our DFT code (40 atoms): 55 s on 16 vCPUs (Intel Xeon).", "r²SCAN+rVV10 relaxation of a slab in our DFT code (30 atoms): 73 s on 16 vCPUs (AMD EPYC).", "r²SCAN+rVV10 single point of a slab in our DFT code (70 atoms): 121 s on 16 vCPUs (AMD EPYC).", "r²SCAN+rVV10 single point of a slab in our DFT code, 3 runs (30 to 40 atoms): 39 to 150 s each on 8 vCPUs (AMD EPYC, Intel Xeon).", "potentials and band edges of a bulk crystal in our DFT code, in r²SCAN+rVV10, 2 runs (6 to 8 atoms): 6 to 7 s each on 16 vCPUs (Intel Xeon).", "r²SCAN+rVV10 relaxation of a slab in our DFT code (30 atoms): 32 s on 8 vCPUs (AMD EPYC).", "HSE06 band edges of GeSe, at listed points and over the zone, in our DFT code (8 atoms): 22 s on 16 vCPUs (Intel Xeon).", "HSE06 band edges of BaAgP, at listed points and over the zone, in our DFT code (6 atoms): 13 s on 16 vCPUs (AMD EPYC)."]}